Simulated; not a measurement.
{"formula": "NiIr6Ga5", "space_group": "Immm", "property": "plasma frequency and Fermi velocity", "method": {"name": "r²SCAN", "program": "The DFT code and BoltzTraP2 26.3.1", "known_error": "In our tests on 28 metals, its plasma frequencies missed the measured ones by 13% in the median and were mostly too high, most of all in the magnets Fe and FeSn, at 1.7 and 2.6 times the measured."}, "notes": ["BoltzTraP2 interpolated the bands from 1455 irreducible k-points. The sums over the Fermi surface are at 300 K, without spin–orbit coupling. The plasma frequency is Drude's, unscreened. All electrons are taken to have one mean free path λ, which isn't calculated. Correlations that make electrons heavier are left out.", "These are the figures of the magnetic order that is given, and can change much with that order.", "The remaining notes are on the crystal's structure and ground state.", "r²SCAN can give a metal moments that are too large, or that the real one lacks, and can choose the wrong order."], "structure": {"cell": {"a": 4.255, "b": 6.013, "c": 12.765}, "sites": [["Ni", "2a", 0, 0, 0], ["Ir", "4h", 0, 0.2485, 0.5], ["Ir", "8l", 0, 0.252, 0.1676], ["Ga", "2d", 0.5, 0, 0.5], ["Ga", "4i", 0, 0, 0.3328], ["Ga", "4j", 0.5, 0, 0.1625]], "relaxed_in": "r²SCAN", "starting_structure": "a calculated one from the Alexandria database"}, "values": {"plasma_frequency_eV": 3.47, "rms_fermi_velocity_1e5_m_per_s": 4.46, "resistivity_times_mean_free_path_1e-16_ohm_m2": 26.0, "lowest_plasma_frequency_eV": 3.16, "highest_plasma_frequency_eV": 3.89, "resistivity_times_mean_free_path_along_best_axis_1e-16_ohm_m2": 19.5, "resistivity_times_mean_free_path_along_worst_axis_1e-16_ohm_m2": 31.8, "spin_polarisation_of_current_percent": 64}, "ground_state": {"method": "r²SCAN", "program": "dft", "energy_above_hull_meV_per_atom": 0, "magnetic_order": "ferromagnetic"}, "notes_on_the_results": {"notes": ["The plasma frequency is 3.89 eV along a, 3.34 along b and 3.16 along c, with a root mean square of 3.47.", "The resistivity times λ is 19.5 × 10⁻¹⁶ Ω m² along a, 30.5 along c and 31.8 along b, with a harmonic mean of 26.0.", "The mean plasma frequency is 3.15 eV for the majority spin and 1.47 eV for the minority spin, which add in squares. In these sums the two spins have 0.08 and 0.23 states per eV and atom, with root-mean-square velocities of 7.81 and 2.21 × 10⁵ m/s. With one relaxation time, the current's spin polarisation is 64%, in favour of the majority spin."]}, "run_times": {"this_property": ["r²SCAN single point with band energies, 9 runs (12 atoms, 576 k-points, spin-polarised): from 33 s (bands at 93 k-points) to 69 s (bands at 320 k-points) on 16 vCPUs (AMD EPYC), summing to 7.3 min.", "BoltzTraP2, band interpolation and Boltzmann transport, 4 runs (12 atoms, 13 bands): from 27 s (210 irreducible k-points) to 45 s (1,455 irreducible k-points) on 4 vCPUs (AMD EPYC), summing to 2.2 min.", "Together these used 2.1 vCPU-hours."]}}